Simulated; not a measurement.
{"formula": "Fe4RhPt", "space_group": "F-43m", "property": "electric field gradients and quadrupole couplings", "method": {"name": "r²SCAN", "program": "dft", "known_error": "In our tests on 74 crystals, none a known magnet or with a U, 83 quadrupole couplings lay typically 10% from the measured ones, but small ones can be far off, and in four salts with nearly degenerate d orbitals Fe's Mössbauer splittings were mostly 1.6 to 3 times too large."}, "notes": ["The gradients are for atoms at rest. Vzz is the tensor's principal value of largest size.", "Spin–orbit coupling is left out, which can move the gradients at and beside Pt. In our tests it moved some heavy elements' by next to nothing, and Bi's in Bi₂Se₃ by over half.", "The gradients are those of the magnetic state, whose order, uneven filling of the orbitals or slight distortion can give a site a gradient or an asymmetry that the structure's symmetry forbids. Where it makes a site's atoms differ, the largest is given.", "The remaining notes are on the crystal's structure and ground state.", "r²SCAN puts the magnetic metals Cr, Fe and Co too low in energy beside many of their compounds, so one that has been made can seem unstable, most of all where that element is among its competing phases.", "The magnetic orders were compared without spin–orbit coupling, which is strong on Rh, and can change which is lowest.", "r²SCAN can give a metal moments that are too large, or that the real one lacks, and can choose the wrong order."], "structure": {"cell": {"a": 6.748}, "sites": [["Fe", "16e", 0.6254, 0.6254, 0.6254], ["Rh", "4a", 0, 0, 0], ["Pt", "4c", 0.25, 0.25, 0.25]], "relaxed_in": "r²SCAN", "starting_structure": "a calculated one from the Alexandria database"}, "values": {"sites": {"Fe": {"Vzz_1e21_V_per_m2": -6.54, "asymmetry": 0.0, "Vzz_axis": "along ⟨111⟩"}, "Rh": {"Vzz_1e21_V_per_m2": 0.0}, "Pt": {"Vzz_1e21_V_per_m2": 0.0}}}, "ground_state": {"method": "r²SCAN", "program": "dft", "energy_above_hull_meV_per_atom": 135, "magnetic_order": "ferromagnetic"}, "notes_on_the_results": {"notes": ["Among the atoms of Fe, Vzz lies along 4 different directions.", "By Löwdin's projections, Fe's d orbitals hold 6.72 electrons, and dxy + dx²−y² − (dxz + dyz)/2 − dz² is −0.22, with z along the axis of Vzz. These counts move charge from anions to cations, so they compare only between sites with like neighbours, and to about 0.03 electron. A positive imbalance makes Vzz more positive, but uneven p orbitals, which aren't counted, often outweigh it."]}, "run_times": {"this_property": ["r²SCAN single point with electric field gradients, 2 runs (6 atoms, spin-polarised): 83 s (13×13×13 k-mesh) and 2.3 min (17×17×17 k-mesh) on 4 vCPUs (Intel Xeon).", "r²SCAN single point (6 atoms, 11×11×11 k-mesh, spin-polarised): 52 s on 4 vCPUs (Intel Xeon).", "Together these used 18 vCPU-minutes."]}}